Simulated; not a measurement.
{"material": "amorphous SiO₂/largely crystalline HfO₂ with an oxide layer of 75% In and 25% V", "family": "dipole layers between amorphous silica and largely crystalline hafnia", "design": {"dopant": "In", "codopant": "V", "share": 25}, "added_cations_1e14_per_cm2": {"In": 5.44, "V": 1.81}, "method": "Learned potentials made this structure. NEP89 quenched the two films, and PET-MAD relaxed them, and then, with every mass set to 25 u, melted the middle of the stack at 5000 K, held it at 3200 K for 4.5 ps, cooled it to 1400 K in 9 ps and then to 100 K, and relaxed it. r²SCAN at 500 eV (PAW, Γ point, dipole correction) then relaxed it for up to 12 steps, towards 0.12 eV/Å. Atoms tagged 0 stayed where the potentials put them, and those tagged 2 moved as one body. The undoped stacks' and crystalline oxides' values were calculated beforehand in the DFT code, with the same PAW files. A threshold shift is the vacuum step of a blank, which is the same stack with a layer of HfO₂, less this stack's.", "check_against_measurements": "This method missed its check: for six elements, differences between mean shifts were 0.32 V off, where 0.25 was allowed and predicting no change gives 0.44. That supports a large change's direction, and not its size. The other quantities are unchecked. No measured shift was compared for In. No measured shift was compared for V.", "limits": "There is no silicon channel, gate metal or fixed charge, and the layer was put at the interface by hand. The potentials have no explicit long-range electrostatics. PET-MAD's energies favour large dipoles more than r²SCAN's do, so it probably exaggerates differences between layers. The slab's free faces can set its gap. The melt's height is fixed by an assumed volume for each oxide, which the added thickness mostly repeats.", "note": "This is one small glass. Its step scatters from glass to glass by 0.6 to 1.2 V, depending on the layer, so only the mean of many is a prediction. A state's shares are as the DFT code divides it among the atoms, and another division would give other shares.", "zero_of_the_shifts": "The blank only adds HfO₂ to HfO₂, which should shift nothing, yet its vacuum step lies 0.26 ± 0.05 V from that of the stack with no layer, for an unknown cause. So the zero of these shifts is unsure by about that much, and those from the blank were mostly more negative than the measured ones. This layer's mean shift is negative from the blank and positive from the stack with no layer, so the calculation doesn't show which way it moves a threshold.", "threshold_shift_of_all_cells_V": {"mean": -0.093, "standard_error": 0.066, "cells": 123, "mean_from_the_stack_with_no_layer": 0.174}, "r2SCAN": {"vacuum_step_hafnia_less_silica_eV": -0.296, "slab_gap_eV": 2.138, "highest_filled_state_shares": {"O": 0.95, "Si": 0.0, "Hf": 0.05, "V": 0.0, "In": 0.0}, "lowest_empty_state_shares": {"O": 0.25, "Si": 0.01, "Hf": 0.01, "V": 0.71, "In": 0.02}, "threshold_shift_V": -1.121, "largest_force_left_eV_per_angstrom": 0.093, "dopants": {"In": {"effective_coordination_number": 4.95, "oxygen_bond_angstrom": 2.124, "share_of_its_oxygens_on_Si": 0.44, "share_of_its_oxygens_on_Hf": 0.64}, "V": {"effective_coordination_number": 4.01, "oxygen_bond_angstrom": 1.751, "share_of_its_oxygens_on_Si": 0.25, "share_of_its_oxygens_on_Hf": 0.38}}, "Si_O_Si_bridges": 40, "oxygens_on_one_Si": 16, "O_O_bonds": 0}, "structure_from_the_learned_potentials": {"cell_angstrom": [10.5, 10.5, 29.0], "elements": "O O O O O O Si O O O O O Si Si O O Si O O Si O O Si Si O O O Si O Si Si O O O O O Si O O O Si O O Si Si Si O Si Si Si Si Si O O Si Si O O O O O Si O O Si O O O O O O O Hf O Hf Hf O Hf Hf Hf O Hf O O O O O O O Hf Hf O Hf Hf O O O O Hf O O O Hf O O O O Hf O O O O O Hf O O O Hf Hf Hf O Hf O O O Hf Hf O O O O O O O O O O Hf Hf O O O Hf O O O V In In O O O O O In In O In O V O O O O O In", "tags": "1101110100001111010000111111010101100110101000101111100111111001100000012111212122221221212121112122112121121112211121111222212211221222212111221111111111111111111111", "positions_angstrom": [[6.058, 10.19, 15.52], [1.935, 0.601, 15.654], [5.738, 10.232, 6.12], [8.452, 9.461, 19.635], [2.509, 7.738, 11.462], [4.168, 3.195, 11.754], [6.43, 6.566, 7.349], [1.836, 6.973, 13.928], [1.25, 0.537, 7.234], [0.655, 1.933, 5.113], [3.642, 8.702, 6.559], [6.142, 5.999, 8.87], [9.139, 1.562, 14.6], [4.994, 6.624, 9.843], [10.043, 1.346, 8.92], [7.811, 0.874, 13.981], [0.728, 7.141, 7.75], [2.233, 1.704, 9.29], [9.621, 7.134, 5.203], [8.644, 1.46, 8.088], [10.139, 5.967, 7.507], [3.02, 0.403, 5.441], [5.419, 8.076, 12.353], [7.43, 7.135, 14.129], [4.395, 9.314, 12.387], [5.204, 1.333, 13.51], [10.054, 3.7, 11.841], [0.952, 4.433, 11.542], [0.461, 9.756, 5.008], [4.023, 2.399, 13.185], [0.999, 1.764, 8.27], [5.719, 7.677, 10.812], [2.16, 6.698, 7.097], [0.932, 7.554, 9.301], [8.851, 3.204, 14.561], [4.944, 6.432, 6.634], [1.363, 0.512, 5.617], [7.715, 2.484, 8.928], [8.817, 6.959, 13.237], [7.773, 0.113, 7.862], [3.406, 0.59, 9.519], [8.379, 9.39, 5.691], [6.325, 2.349, 15.635], [7.14, 9.61, 6.748], [4.124, 10.233, 6.498], [3.674, 7.267, 7.269], [6.765, 8.299, 13.185], [10.28, 2.947, 6.098], [3.617, 3.995, 10.415], [1.002, 7.425, 10.892], [2.851, 9.291, 11.909], [6.33, 1.047, 14.665], [1.952, 9.871, 13.126], [0.056, 8.493, 7.154], [9.87, 8.713, 5.701], [1.596, 0.667, 14.089], [0.119, 8.328, 11.925], [4.347, 3.554, 9.07], [4.175, 5.518, 10.734], [1.986, 4.021, 10.342], [7.233, 7.729, 15.62], [9.252, 5.818, 6.151], [8.962, 2.128, 6.636], [4.731, 0.954, 10.344], [6.952, 9.135, 16.436], [9.746, 4.379, 5.507], [3.961, 7.389, 8.864], [6.796, 8.162, 7.412], [7.65, 5.815, 6.556], [4.055, 0.388, 7.992], [0.745, 3.134, 7.414], [2.657, 10.001, 10.448], [5.194, 6.732, 22.462], [7.149, 5.489, 14.261], [7.052, 4.166, 16.024], [8.692, 5.52, 18.656], [5.194, 2.848, 23.935], [6.857, 8.202, 19.773], [3.444, 4.144, 23.565], [3.471, 5.505, 13.48], [1.694, 2.849, 23.938], [6.945, 9.396, 23.563], [10.444, 0.366, 22.177], [6.944, 2.895, 21.981], [2.558, 1.774, 13.345], [5.197, 8.101, 23.933], [5.194, 0.041, 23.987], [10.398, 5.821, 14.551], [3.442, 2.894, 21.98], [1.661, 5.859, 18.811], [3.444, 9.395, 23.563], [8.819, 4.966, 16.614], [6.942, 4.145, 23.565], [0.075, 3.063, 19.932], [5.308, 9.448, 20.203], [3.245, 5.672, 15.404], [3.444, 0.367, 22.173], [0.264, 9.84, 18.638], [8.692, 6.731, 22.463], [10.448, 8.145, 21.977], [3.218, 9.831, 18.637], [8.862, 1.681, 20.221], [10.444, 9.392, 23.564], [7.027, 1.248, 18.467], [3.445, 5.617, 22.176], [1.757, 4.414, 20.285], [1.774, 1.804, 20.303], [1.694, 6.731, 22.461], [6.936, 6.581, 18.43], [5.102, 1.758, 20.293], [8.713, 4.184, 20.128], [8.695, 8.1, 23.934], [8.694, 0.042, 23.992], [7.006, 2.834, 19.796], [5.19, 6.921, 20.322], [3.589, 1.943, 17.873], [10.445, 2.892, 21.983], [8.971, 0.479, 18.266], [10.19, 8.362, 19.872], [3.404, 3.064, 19.838], [0.156, 1.899, 18.192], [5.195, 1.482, 22.462], [3.445, 8.144, 21.978], [1.694, 5.29, 23.988], [5.194, 5.291, 23.99], [5.104, 5.625, 18.534], [1.694, 1.481, 22.465], [8.696, 2.85, 23.938], [7.187, 3.926, 18.104], [10.276, 6.882, 18.605], [8.69, 5.291, 23.991], [6.943, 5.617, 22.175], [1.685, 7.375, 20.273], [6.948, 8.146, 21.977], [1.694, 8.099, 23.932], [6.947, 0.369, 22.175], [1.695, 0.04, 23.99], [3.626, 8.328, 19.89], [10.443, 4.145, 23.567], [8.377, 9.693, 16.866], [5.222, 4.185, 19.875], [8.58, 7.0, 20.376], [8.696, 1.482, 22.466], [10.442, 5.617, 22.177], [1.311, 6.597, 16.814], [10.31, 8.686, 14.653], [0.091, 7.569, 13.587], [10.196, 3.35, 16.615], [1.804, 0.527, 17.74], [0.465, 5.954, 11.247], [6.074, 8.98, 17.808], [1.91, 4.506, 12.829], [5.311, 4.879, 16.623], [9.26, 1.488, 16.23], [9.055, 4.786, 13.265], [5.833, 2.213, 9.268], [4.82, 6.8, 13.103], [5.107, 0.364, 18.592], [3.497, 6.91, 18.461], [1.453, 5.777, 15.431], [0.12, 4.452, 18.392], [0.019, 1.117, 13.881], [1.489, 3.968, 15.816], [3.187, 4.461, 18.236], [4.174, 3.634, 14.257], [3.61, 3.54, 16.358]]}, "structure_after_r2SCAN": {"cell_angstrom": [10.5, 10.5, 29.0], "elements": "O O O O O O Si O O O O O Si Si O O Si O O Si O O Si Si O O O Si O Si Si O O O O O Si O O O Si O O Si Si Si O Si Si Si Si Si O O Si Si O O O O O Si O O Si O O O O O O O Hf O Hf Hf O Hf Hf Hf O Hf O O O O O O O Hf Hf O Hf Hf O O O O Hf O O O Hf O O O O Hf O O O O O Hf O O O Hf Hf Hf O Hf O O O Hf Hf O O O O O O O O O O Hf Hf O O O Hf O O O V In In O O O O O In In O In O V O O O O O In", "tags": "1101110100001111010000111111010101100110101000101111100111111001100000012111212122221221212121112122112121121112211121111222212211221222212111221111111111111111111111", "positions_angstrom": [[6.258, 10.4, 15.52], [2.143, 0.695, 15.685], [5.738, 10.232, 6.12], [8.677, 9.692, 19.642], [2.638, 7.831, 11.433], [4.333, 3.277, 11.748], [6.43, 6.566, 7.349], [2.017, 7.132, 13.915], [1.25, 0.537, 7.234], [0.655, 1.933, 5.113], [3.642, 8.702, 6.559], [6.142, 5.999, 8.87], [9.371, 1.75, 14.637], [5.034, 6.688, 9.851], [10.047, 1.339, 8.908], [8.046, 1.058, 14.013], [0.728, 7.141, 7.75], [2.249, 1.758, 9.26], [9.621, 7.134, 5.203], [8.644, 1.46, 8.088], [10.139, 5.967, 7.507], [3.02, 0.403, 5.441], [5.556, 8.205, 12.311], [7.579, 7.331, 14.118], [4.512, 9.428, 12.338], [5.459, 1.527, 13.501], [10.156, 3.828, 11.876], [1.07, 4.527, 11.585], [0.461, 9.756, 5.008], [4.225, 2.539, 13.216], [0.999, 1.764, 8.27], [5.79, 7.772, 10.757], [2.16, 6.698, 7.097], [0.972, 7.572, 9.29], [9.072, 3.387, 14.6], [4.944, 6.432, 6.634], [1.363, 0.512, 5.617], [7.74, 2.519, 8.906], [8.986, 7.14, 13.255], [7.773, 0.113, 7.862], [3.418, 0.645, 9.504], [8.379, 9.39, 5.691], [6.538, 2.561, 15.635], [7.14, 9.61, 6.748], [4.124, 10.233, 6.498], [3.674, 7.267, 7.269], [6.924, 8.453, 13.104], [10.28, 2.947, 6.098], [3.699, 4.076, 10.456], [1.117, 7.52, 10.89], [2.95, 9.389, 11.912], [6.563, 1.252, 14.681], [2.098, 9.98, 13.153], [0.056, 8.493, 7.154], [9.87, 8.713, 5.701], [1.798, 0.787, 14.128], [0.274, 8.464, 11.91], [4.412, 3.637, 9.097], [4.245, 5.604, 10.79], [2.077, 4.083, 10.372], [7.391, 7.967, 15.585], [9.252, 5.818, 6.151], [8.962, 2.128, 6.636], [4.734, 1.018, 10.338], [7.141, 9.352, 16.448], [9.746, 4.379, 5.507], [3.961, 7.389, 8.864], [6.796, 8.162, 7.412], [7.65, 5.815, 6.556], [4.055, 0.388, 7.992], [0.745, 3.134, 7.414], [2.672, 10.083, 10.458], [5.429, 6.994, 22.484], [7.311, 5.682, 14.278], [7.262, 4.38, 16.064], [8.921, 5.773, 18.681], [5.428, 3.11, 23.958], [7.085, 8.445, 19.795], [3.678, 4.406, 23.588], [3.606, 5.667, 13.442], [1.929, 3.11, 23.96], [7.18, 9.657, 23.585], [10.679, 0.627, 22.199], [7.178, 3.156, 22.003], [2.79, 1.863, 13.38], [5.431, 8.362, 23.955], [5.428, 0.302, 24.01], [10.601, 5.989, 14.554], [3.676, 3.155, 22.003], [1.881, 6.094, 18.837], [3.678, 9.656, 23.585], [9.031, 5.212, 16.61], [7.176, 4.406, 23.587], [0.289, 3.306, 19.953], [5.543, 9.685, 20.23], [3.45, 5.856, 15.373], [3.678, 0.628, 22.196], [0.491, 10.083, 18.678], [8.926, 6.992, 22.485], [10.682, 8.407, 21.999], [3.432, 10.079, 18.7], [9.091, 1.928, 20.233], [10.679, 9.654, 23.586], [7.252, 1.484, 18.494], [3.68, 5.879, 22.198], [1.977, 4.668, 20.309], [2.003, 2.05, 20.313], [1.928, 6.992, 22.483], [7.158, 6.817, 18.436], [5.325, 1.999, 20.309], [8.936, 4.437, 20.149], [8.929, 8.361, 23.956], [8.928, 0.303, 24.014], [7.232, 3.075, 19.815], [5.416, 7.162, 20.331], [3.808, 2.172, 17.886], [10.679, 3.154, 22.005], [9.189, 0.698, 18.282], [10.425, 8.599, 19.894], [3.629, 3.302, 19.862], [0.374, 2.139, 18.216], [5.43, 1.743, 22.485], [3.68, 8.405, 22.001], [1.928, 5.552, 24.01], [5.428, 5.552, 24.012], [5.321, 5.875, 18.558], [1.928, 1.742, 22.487], [8.93, 3.112, 23.96], [7.427, 4.15, 18.125], [10.508, 7.131, 18.619], [8.925, 5.552, 24.014], [7.177, 5.878, 22.198], [1.912, 7.624, 20.293], [7.182, 8.407, 22.0], [1.928, 8.361, 23.954], [7.181, 0.63, 22.197], [1.929, 0.302, 24.013], [3.846, 8.563, 19.915], [10.677, 4.406, 23.589], [8.57, 9.898, 16.885], [5.45, 4.422, 19.876], [8.811, 7.241, 20.386], [8.93, 1.744, 22.488], [10.676, 5.878, 22.2], [1.53, 6.792, 16.808], [10.489, 8.855, 14.659], [0.251, 7.732, 13.601], [10.394, 3.579, 16.642], [2.029, 0.766, 17.784], [0.609, 6.057, 11.294], [6.263, 9.202, 17.821], [2.064, 4.596, 12.844], [5.526, 5.093, 16.648], [9.487, 1.679, 16.263], [9.226, 4.97, 13.311], [5.885, 2.298, 9.376], [5.002, 6.928, 13.091], [5.332, 0.593, 18.624], [3.711, 7.148, 18.484], [1.663, 5.947, 15.441], [0.336, 4.691, 18.408], [0.243, 1.289, 13.912], [1.696, 4.151, 15.825], [3.401, 4.693, 18.254], [4.346, 3.81, 14.245], [3.826, 3.771, 16.383]]}, "run_times": ["melt and quench of 2 cells with the learned potential PET-MAD, 64 runs (166 atoms): 2,128 to 5,548 s each on 4 vCPUs (AMD EPYC, Intel Xeon).", "r²SCAN relaxation, 127 runs (166 atoms): 118 to 1,987 s each on 16 vCPUs (AMD EPYC, Intel Xeon).", "HSE06 single point, 4 runs (166 atoms): 522 to 996 s each on 16 vCPUs (AMD EPYC, Intel Xeon)."]}